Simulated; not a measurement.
{"formula": "Sc2BiSe", "space_group": "R-3m", "property": "plasma frequency and Fermi velocity", "method": {"name": "r²SCAN", "program": "The DFT code and BoltzTraP2 26.3.1", "known_error": "In our tests on 28 metals, its plasma frequencies missed the measured ones by 13% in the median and were mostly too high, most of all in the magnets Fe and FeSn, at 1.7 and 2.6 times the measured."}, "notes": ["BoltzTraP2 interpolated the bands from 213 irreducible k-points. The sums over the Fermi surface are at 300 K, without spin–orbit coupling. The plasma frequency is Drude's, unscreened. All electrons are taken to have one mean free path λ, which isn't calculated. Correlations that make electrons heavier are left out."], "values": {"plasma_frequency_eV": 3.64, "rms_fermi_velocity_1e5_m_per_s": 4.78, "resistivity_times_mean_free_path_1e-16_ohm_m2": 18.3, "lowest_plasma_frequency_eV": 2.89, "highest_plasma_frequency_eV": 3.97, "resistivity_times_mean_free_path_along_best_axis_1e-16_ohm_m2": 15.6, "resistivity_times_mean_free_path_along_worst_axis_1e-16_ohm_m2": 28.3}, "structure": {"cell": {"a": 4.028, "c": 20.115}, "sites": [["Sc", "6c", 0, 0, 0.242], ["Bi", "3a", 0, 0, 0], ["Se", "3b", 0, 0, 0.5]], "relaxed_in": "r²SCAN", "starting_structure": "a calculated one from the Alexandria database"}, "ground_state": {"method": "r²SCAN", "program": "dft", "energy_above_hull_meV_per_atom": 53, "magnetic_order": "none"}, "notes_on_the_results": {"notes": ["The plasma frequency is 3.97 eV in the ab plane and 2.89 along c, with a root mean square of 3.64.", "The resistivity times λ is 15.6 × 10⁻¹⁶ Ω m² in the ab plane and 28.3 along c, with a harmonic mean of 18.3."]}, "run_times": {"this_property": ["r²SCAN single point with band energies, 3 runs (4 atoms, 500 k-points): from 7 s (bands at 98 k-points) to 10 s (bands at 320 k-points) on 4 vCPUs, summing to 26 s.", "BoltzTraP2, band interpolation and Boltzmann transport, 2 runs (4 atoms, 5 bands): 4 s (213 irreducible k-points) and 5 s (98 irreducible k-points) on 4 vCPUs (AMD EPYC).", "Together these used 2.3 vCPU-minutes."]}}